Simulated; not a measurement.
{"formula": "Pb3Si2O7", "space_group": "R-3c", "property": "effective masses", "method": {"name": "r²SCAN without spin–orbit coupling or phonons, as the bare bands' conductivity masses, averaged over each edge's carriers at 300 K", "program": "The DFT code and BoltzTraP2 26.3.1", "known_error": "In our tests against HSE06 with spin–orbit coupling, r²SCAN's mean masses were 8% off for the electrons of 12 semiconductors and 13% off for the holes of nine, which were mostly too light."}, "notes": ["A carrier's mass is the harmonic mean over directions.", "The distance to the next band is the least at one k-point, among the states within 0.1 eV of the edge.", "A density-of-states mass gives the effective density of states at 300 K, and can lie under the conductivity mass where a band isn't parabolic.", "Spin–orbit coupling on its heavy atoms can change the masses markedly.", "The remaining notes are on the crystal's structure and ground state.", "The gap in r²SCAN is typically 20 to 30% too narrow, by our tests."], "values": {"electron_mass_mₑ": 1.6, "electron_masses_by_direction_mₑ": {"in the ab plane": 1.7, "along c": 1.5}, "electron_density_of_states_mass_mₑ": 1.4, "effective_density_of_conduction_states_at_300_K_per_cm3": 4.2e+19, "conduction_bottom_at": "Γ", "distance_to_the_next_conduction_band_eV": 0.14, "hole_mass_mₑ": 2.0, "hole_masses_by_direction_mₑ": {"in the ab plane": 1.5, "along c": 4.8}, "hole_density_of_states_mass_mₑ": 2.0, "effective_density_of_valence_states_at_300_K_per_cm3": 7e+19, "valence_top_at": "Γ", "distance_to_the_next_valence_band_eV": 0.0}, "structure": {"cell": {"a": 10.263, "c": 38.479}, "sites": [["Pb", "6a", 0, 0, 0.25], ["Pb", "12c", 0, 0, 0.1588], ["Pb", "36f", 0.0344, 0.2775, 0.4621], ["Si", "36f", 0.0037, 0.4026, 0.5485], ["O", "18e", 0.377, 0, 0.25], ["O", "36f", 0.0414, 0.1992, 0.2068], ["O", "36f", 0.0385, 0.468, 0.0591], ["O", "36f", 0.0359, 0.2645, 0.6502]], "relaxed_in": "r²SCAN", "starting_structure": "a measured one from the Crystallography Open Database"}, "ground_state": {"method": "r²SCAN", "program": "dft", "energy_above_hull_meV_per_atom": 0, "magnetic_order": "none"}, "run_times": {"this_property": ["r²SCAN single point with band energies, 6 runs (72 atoms, 16 k-points): from 15 s (bands at 3 k-points) to 8.4 min (bands at 320 k-points) on 16 vCPUs (Intel Xeon), summing to 19 min.", "BoltzTraP2, band interpolation and Boltzmann transport (72 atoms, 6 bands, 77 irreducible k-points): 6 s on 4 vCPUs (AMD EPYC).", "Together these used 5.2 vCPU-hours."]}}